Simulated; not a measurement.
{"formula": "Ba2AtBr3", "space_group": "P-4m2", "property": "relaxed structure and formation energy", "method": {"name": "r²SCAN+rVV10", "program": "our DFT code", "known_error": "On compounds with a large volume per atom in our tests, it missed measured formation enthalpies by 0.06 eV per atom and volumes by 1.7% on average."}, "notes": ["A learned potential took the relaxation's first steps, and DFT finished it. No distortion of lower symmetry was looked for, except any that an order of spins or orbitals brings, so the crystal may be unstable against one.", "The values with spin–orbit coupling rest on a further run, with no atom moved. All the others leave it out. In our tests on six compounds, our DFT code and VASP differed by 0.01 eV per atom on average in the coupling's effect on the formation energy.", "The hull is built from a list of measured and predicted phases of these elements, in the same method. Most of those were relaxed by a learned potential and then loosely by DFT, which in a few left the potential's cell as it was.", "A label such as Br1 counts that element's sites, in the structure's order.", "The formation energy is relative to bcc Ba, solid At₂ (a calculated form, as the solid has never been made) and solid Br₂.", "Our list of phases has no other structure of this formula, so none was compared.", "Nearly all the compounds of At from which the hull is built are copies of like elements' compounds, so a missing competing phase is likelier than usual.", "Spin–orbit coupling, left out unless a result names it, is strong in At. In our r²SCAN tests it raised four astatides' formation energies by 0.2 eV per At atom, lowered KAtF₄'s by as much, and narrowed the astatides' gaps by up to 0.9 eV.", "Astatine has no stable isotope, so this crystal is radioactive.", "The gap of a halide in r²SCAN+rVV10 is typically 25 to 35% too narrow, by our tests.", "With spin–orbit coupling a gap in r²SCAN+rVV10 is usually too narrow, so it needn't be nearer the real one than the gap without."], "structure": {"cell": {"a": 5.574, "c": 7.895}, "sites": [["Ba", "2g", 0, 0.5, 0.2659], ["At", "1a", 0, 0, 0], ["Br", "1b", 0.5, 0.5, 0], ["Br", "1c", 0.5, 0.5, 0.5], ["Br", "1d", 0, 0, 0.5]], "relaxed_in": "r²SCAN+rVV10", "before_relaxation": {"source": "a guess, made by putting other elements into another crystal's structure, with its cell estimated from like compounds, by learned potentials and a fit to DFT's volumes", "space_group": "P-4m2", "cell": {"a": 5.636, "c": 7.968}, "sites": [["Ba", "2g", 0, 0.5, 0.2678], ["At", "1a", 0, 0, 0], ["Br", "1b", 0.5, 0.5, 0], ["Br", "1c", 0.5, 0.5, 0.5], ["Br", "1d", 0, 0, 0.5]]}}, "values": {"formation_energy_eV_per_atom": -2.307, "energy_above_hull_meV_per_atom": 89, "band_gap_eV": 4.09, "gap_is_direct": false, "least_direct_gap_eV": 4.17, "density_g_per_cm3": 4.9, "volume_Å3_per_atom": 40.88, "magnetic_order": "none", "formation_energy_with_spin_orbit_eV_per_atom": -2.267, "band_gap_with_spin_orbit_eV": 3.6, "least_direct_gap_with_spin_orbit_eV": 3.68, "dimensions_of_bonding": 3, "is_polar": false, "nearest_neighbours_Å": {"Ba–Br": 3.34, "Ba–At": 3.49}, "neighbours": {"Ba": "6 Br (4 at 3.34 and 2 at 3.49 Å) and 2 At at 3.49 Å [BaBr₆At₂ cube]", "At": "4 Ba at 3.49 Å", "Br1": "4 Ba at 3.49 Å", "Br2": "4 Ba at 3.34 Å", "Br3": "4 Ba at 3.34 Å"}, "lowest_mixture_of_other_formulas": [{"formula": "BaBr2", "space_group": "Pnma", "share_of_atoms": 0.5, "formation_energy_eV_per_atom": -2.556, "structure_is_from": "the Materials Project"}, {"formula": "BaAtBr", "space_group": "Pnma", "share_of_atoms": 0.5, "formation_energy_eV_per_atom": -2.237, "structure_is_by_analogy": true}], "energy_above_that_mixture_meV_per_atom": 89}, "notes_on_the_results": {"notes": ["Through its 6 Br, Ba shares edges with 6 Ba, and corners with 6 Ba (Ba–Br–Ba 111 to 113°). That count leaves out At.", "The relaxed crystal is itself among the listed phases, one built by analogy with a form of Ba₂IBr₃.", "No moments survive from a start with parallel spins.", "The band gap is indirect, from M to Γ. The least direct gap lies at M."]}, "run_times": {"relaxation_and_ground_state": ["The learned potential PET-MAD, first guess at the structure, which DFT may not use (6 atoms): 9 s on 4 vCPUs (Intel Xeon).", "Our DFT code, r²SCAN+rVV10 single point, 2 runs (6 atoms, 36 k-points): 16 s and 36 s (spin-polarised) on 4 vCPUs (Intel Xeon).", "Our DFT code, r²SCAN+rVV10 relaxation, 2 runs (6 atoms): 80 s (150 k-points, 3 steps) and 99 s (36 k-points, 9 steps) on 4 vCPUs (Intel Xeon).", "Our DFT code, r²SCAN+rVV10 single point with band energies, 4 runs (6 atoms, 36 k-points): from 14 s (bands at 6 k-points) to 26 s (bands at 46 k-points) on 4 vCPUs (Intel Xeon), summing to 75 s.", "Our DFT code, r²SCAN+rVV10+SOC single point with band energies (6 atoms, 36 k-points, bands at 10 k-points): 62 s on 4 vCPUs (Intel Xeon).", "Our DFT code, r²SCAN+rVV10+SOC single point with band energies (6 atoms, 36 k-points, with a search for the band edges over many further k-points): 93 s on 16 vCPUs (Intel Xeon).", "Together these used 50 vCPU-minutes."]}}